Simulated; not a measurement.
{"property": "binding of a point defect to a dislocation", "host": "GaP", "host_structure": "zinc-blende", "dislocation": "30° Shockley partial", "burgers_vector": "1/6⟨112⟩, 2.23 Å long", "line": "⟨110⟩", "glide_plane": "{111}", "core": "P core", "form": "glide set, with its core atoms paired along the line", "defect": "Ge in place of P", "series": ["Substitutes for P, and its vacancy, at the 30° Shockley partial (P core) in GaP, by defect", "Ge in place of P at the dislocations of GaP, by dislocation"], "definition": "The defect's energy in the perfect crystal less that at its best place found at the core, each over the same cell without it, so that a positive value means attraction. The defect is defined by the atoms added and removed, and may take any shape. The main value has the Fermi level at the middle of each method's own gap, and on each side the charge that HSE06 makes stable there, among those found. The cores' own bands keep their filling.", "cell": "A periodic cell of 576 atoms, 15.4 Å long along the line, has two straight dislocations of opposite sign, joined by a ribbon of intrinsic stacking fault. Each lies 19 Å from the nearest other, and the cell was strained to cancel its mean stress, except along the line. The two cores are chemically unlike, and can carry opposite charges, which shifts each one's electrostatic potential. One dislocation takes the defect.", "method": "Plane-wave PAW DFT in our DFT code, at 0 K, with no vibrations or spin–orbit coupling. Every run has a cutoff of 330 eV (the middle of its fade, and below the program's default for many elements) and Gaussian smearing of 0.01 eV. r²SCAN relaxed the structures, at its own lattice. The values in HSE06 and a dielectric-dependent r²SCAN hybrid (10.7% exact exchange, which is 1/ε∞ in r²SCAN) are single points on those. Each supercell's energy follows our DFT code's search for lower electronic states, magnetic ones included. The reference is a perfect supercell of 576 atoms with the same length along the line. Forces are under 0.02 eV/Å, at the k-point (¼, ¼, ¼). Charged cells have Kumagai and Oba's correction, with r²SCAN's static permittivity (a mean of 11.4), and the two cells are aligned by the potential at the atoms farthest from the cores. A charge counts only where our own test finds its carriers bound to the defect, and not spread through the cell or along a core. A carrier that only a hybrid's own relaxation would trap is missed.", "search": "At the core the learned potential PET-MAD made 62 relaxations, from unlike sites and from random leaps. At each charge of the main search another learned potential relaxed 41 starts. DFT relaxed 18 structures: the lowest of those and some sites picked for their strain or bonding, and at other charges its own lowest and some with a bond opened. The perfect crystal was searched likewise, with 5 in DFT.", "known_errors": "This kind of calculation missed its small check against measurements. In Si, r²SCAN binds neutral O 44% and neutral B 90% more strongly than measured, and neutral Au 53% more weakly, though measurements average over sites. A weaker check of sites, mostly against images of nitride alloys, passed with 9 of 10: in eight cases in GaN, AlN and diamond (four from one experiment) r²SCAN puts the solute on the observed side of the core, as its size alone would, and in GaN it picks the dislocation that gathers more Al, but not the one that gathers more Mg. Binding energies in other hosts, and the charge levels, are unchecked. In 15 repeats, a cell with 1.8 times the atoms changed r²SCAN's binding by 0.025 eV (3%) on average, and by up to 0.08 eV (20%) for a charged dopant in GaAs. In 5, a longer line changed it by 0.016 eV (1%) on average. In 29 random cases, two searches from different seeds, one twice as wide and neither with exchanges of atoms, gave main values within 0.05 eV in 25. For a vacancy and an interstitial in SiC they differed by 0.6 and 0.7 eV (19 and 66%). In 6 cases the energy at some charge differed by over 0.1 eV, so the other charges and the levels are less sure. On 67 bindings in 14 semiconductors, r²SCAN in VASP differed by 0.024 eV (2%) on average, and at most by 0.18 eV (43%), for Cu in InP. That leaves out five in which VASP ended in another spin state, and those in which it gave no value. In 58 tests of r²SCAN, PBEsol and RPBE on small cells, these settings gave forces within 0.5% of those at 600 eV with the default cores.", "doubts": ["A charged defect's binding here includes the electrostatic potential of a charged line, which depends on the distance to the other core, and in a real crystal on its screening."], "charge": {"at_the_core": -1, "in_the_perfect_crystal": -1}, "binding_energy_eV": {"r²SCAN": 0.79, "HSE06": 0.81, "dielectric-dependent r²SCAN hybrid": 0.82}, "agreement": "All find attraction. They span 0.03 eV, or 4% of their mean size.", "by_charge": {"+3": {"r²SCAN at the core": "not calculated", "r²SCAN in the perfect crystal": "leaves holes in a band"}, "+1": {"r²SCAN at the core": "changes the other dislocation's bonds, probably by passing carriers to it", "r²SCAN in the perfect crystal": "4 Ga at 2.38–2.45 Å, 0.0 μB"}, "0": {"r²SCAN at the core": "changes the other dislocation's bonds, probably by passing carriers to it", "r²SCAN in the perfect crystal": "4 Ga at 2.38–2.43 Å, 1.0 μB"}, "−1": {"r²SCAN at the core": "3 Ga + 1 P at 2.35–2.43 Å, 0.0 μB", "r²SCAN in the perfect crystal": "4 Ga at 2.37 Å, 0.0 μB", "binding_eV": {"r²SCAN": 0.79, "HSE06": 0.81}}, "−2": {"r²SCAN at the core": "3 Ga + 1 P at 2.35–2.44 Å, 1.0 μB, but not stable while the clean core is neutral, so the core itself may hold these carriers", "r²SCAN in the perfect crystal": "not calculated"}, "−3": {"r²SCAN at the core": "3 Ga + 1 P at 2.36–2.47 Å, 0.0 μB, but not stable while the clean core is neutral, so the core itself may hold these carriers", "r²SCAN in the perfect crystal": "not calculated"}}, "charge_levels": {"about": "Transitions between the charges that count, in eV above the perfect crystal's valence edge, so with no shallow, hydrogen-like ones. HSE06 has only the charges that r²SCAN makes stable, or nearly so, in or near its gap, at the core or in the crystal. The core's are given only within the window in which the clean core stays neutral, as judged by the clean array's bands and by opening a bond to trap two carriers.", "r²SCAN": {"crystal's_gap": 1.85, "in_the_perfect_crystal": {"0/−1": 0.12}, "window": [0.29, 1.0], "at_the_core": "none found", "binding_eV_with_the_Fermi_level_at_the_window's_ends": [0.79, 0.79]}, "HSE06": {"crystal's_gap": 2.23, "in_the_perfect_crystal": {"0/−1": 0.22}, "window": [0.36, 1.34], "at_the_core": "none found", "binding_eV_with_the_Fermi_level_at_the_window's_ends": [0.81, 0.81]}}, "by_place": {"about": "r²SCAN's binding at each unlike place that it relaxed, with the charge −1 there and in the perfect crystal.", "columns": ["x from the core's middle (Å)", "y", "the clean site's volume (% over the crystal's)", "nearest atoms", "binding (eV)"], "rows": [[-0.2, -0.8, 1.3, "3 Ga + 1 P at 2.35–2.43 Å", 0.79], [-0.2, -0.8, 0.5, "3 Ga + 1 P at 2.35–2.43 Å", 0.78], [-3.2, -0.6, 4.7, "4 Ga at 2.40–2.42 Å", 0.45], [-1.9, 2.5, 6.4, "4 Ga at 2.40–2.42 Å", 0.42], [9.4, 8.8, 0.0, "4 Ga at 2.37–2.38 Å", 0.02, "between the dislocations"], [1.0, -4.0, -5.2, "4 Ga at 2.33–2.36 Å", -0.1]]}, "structures_in_r²SCAN": {"about": "Of the main states. Atoms are given in Å from the guest, with z along the line, and at the core y normal to {111}. The crystal's nearest neighbours are 2.36 Å apart. A Löwdin charge depends on its basis, and suits only a comparison of the two places.", "clean_core": {"period_ang": 7.71, "in_7.71_ang_of_line": {"rings_of_3_4_5_or_7_atoms": {"5": 3}, "atoms_without_their_four_usual_neighbours": {"P bonded to 3 Ga and 1 P": 2}}, "shortest_and_longest_bonds_ang": {"Ga–P": [2.31, 2.46], "P–P": [2.26, 2.26]}, "least_and_greatest_bond_angle_deg": [90, 126]}, "at_the_core": {"ang_from_the_core's_middle": 0.8, "side": "the extra half-plane's (compressed)", "clean_site's_Voronoi_volume_percent_over_the_crystal's": 1.3, "clean_site's_neighbours": {"Ga": 3, "P": 1}, "electron's_potential_energy_at_the_clean_site_over_the_far_atoms'_eV": -0.72, "nearest_atoms": "3 Ga + 1 P at 2.35–2.43 Å", "ang_off_its_site": 0.09, "host_atoms_that_moved_over_0.3_bonds": 0, "Lowdin_charge_e": -0.04, "moment_added_to_the_cell_muB": 0.0, "charge_correction_eV": 0.06, "atoms": ["Ge 0.00 0.00 0.00", "Ga 2.12 0.98 0.30", "Ga -0.03 -2.31 0.62", "Ga -1.99 0.99 0.97", "P -0.05 -0.01 -2.43", "P -3.31 0.18 -0.87", "P 1.12 -3.17 -1.25", "Ga -2.11 0.97 -2.74", "P 3.26 0.16 -1.58", "P 1.80 3.31 -0.08", "Ga -0.05 -2.28 -3.05", "P 3.05 0.17 2.34", "P -2.25 -3.06 0.87", "Ga 1.93 0.93 -3.39", "P -1.74 3.32 1.46", "P 1.01 -2.96 2.63", "Ga -3.34 -2.19 -1.00", "Ga 3.25 -2.21 -1.42"]}, "in_the_perfect_crystal": {"nearest_atoms": "4 Ga at 2.37 Å", "ang_off_its_site": 0.0, "host_atoms_that_moved_over_0.3_bonds": 0, "Lowdin_charge_e": -0.18, "moment_added_to_the_cell_muB": 0.0, "charge_correction_eV": 0.07, "atoms": ["Ge 0.00 0.00 0.00", "Ga -1.12 0.79 -1.94", "Ga -1.12 0.79 1.94", "Ga 2.24 0.79 0.00", "Ga 0.00 -2.37 0.00", "P -0.01 0.01 -3.87", "P -0.01 0.01 3.87", "P 2.25 3.16 0.00", "P -2.23 -3.17 0.00", "P 3.37 0.01 1.93", "P 3.37 0.01 -1.93", "P -1.13 3.16 1.95", "P -3.36 0.01 -1.95", "P -1.13 3.16 -1.95", "P -3.36 0.01 1.95", "P 1.12 -3.18 -1.93", "P 1.12 -3.18 1.93"]}}, "run_times": ["r²SCAN relaxation of the host alone in the dipole's cell, with a search for lower electronic states, in our DFT code (576 atoms): 46 s on one H200.", "a search of a defect's sites and shapes, with the learned potential PET-MAD, 2 runs (576 atoms): 170 to 309 s each on 16 vCPUs (AMD EPYC).", "r²SCAN relaxation of the defect in the dipole's cell, with a search for lower electronic states, in our DFT code, 18 runs (576 atoms): 42 to 139 s each on one H100.", "relaxations with a learned potential, and not DFT, 9 runs (576 atoms): 3 to 12 s each on one shared H100.", "r²SCAN relaxation of the host after the guest has left, in the dipole's cell, with a search for lower electronic states, in our DFT code, 2 runs (576 atoms): 44 to 75 s each on one H100.", "HSE06 single point of the defect in the dipole's cell, with a search for lower electronic states, in our DFT code, 2 runs (576 atoms): 91 s each on one H100.", "HSE06 single point of the host alone in the dipole's cell, with a search for lower electronic states, in our DFT code (576 atoms): 86 s on one H100.", "r²SCAN relaxation of carriers that the clean core traps, in the dipole's cell, with a search for lower electronic states, in our DFT code, 2 runs (576 atoms): 45 to 58 s each on one H200.", "HSE06 single point of carriers that the clean core traps, in the dipole's cell, with a search for lower electronic states, in our DFT code (576 atoms): 82 s on one H200.", "dielectric-dependent r²SCAN hybrid single point of the defect in the dipole's cell, with a search for lower electronic states, in our DFT code (576 atoms): 119 s on one H100.", "dielectric-dependent r²SCAN hybrid single point of the host alone in the dipole's cell, with a search for lower electronic states, in our DFT code (576 atoms): 116 s on one H200.", "r²SCAN relaxation of the host alone in the perfect supercell, with a search for lower electronic states, in our DFT code (576 atoms): 35 s on one H200.", "r²SCAN relaxation of the defect in the perfect supercell, with a search for lower electronic states, in our DFT code, 4 runs (576 atoms): 44 to 85 s each on one H200.", "r²SCAN relaxation of the defect in the perfect supercell, with a search for lower electronic states, in our DFT code (576 atoms): 72 s on one H100.", "HSE06 single point of the defect in the perfect supercell, with a search for lower electronic states, in our DFT code, 3 runs (576 atoms): 83 to 240 s each on one H200.", "HSE06 single point of the host alone in the perfect supercell, with a search for lower electronic states, in our DFT code (576 atoms): 79 s on one H200.", "dielectric-dependent r²SCAN hybrid single point of the defect in the perfect supercell, with a search for lower electronic states, in our DFT code (576 atoms): 116 s on one H200.", "dielectric-dependent r²SCAN hybrid single point of the host alone in the perfect supercell, with a search for lower electronic states, in our DFT code (576 atoms): 112 s on one H200."]}